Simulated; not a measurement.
{"material": "amorphous Ta₈₀P₂₀", "nominal_atomic_percent": {"P": 20.0, "Ta": 80.0}, "how_its_cells_were_made": "The learned potential PET-MAD-S 1.6 cooled 6 melts of about 100 atoms (starting temperature 3300 to 3500 K) at 36 to 38 K/ps, with its pressure corrected to DFT's, to 45% of their starting temperature, and then to 300 K in a few ps. VASP, in r²SCAN at one k-point, without spin, then relaxed each glass's atoms and volume at 0 K. So fast a quench leaves more disorder than a real glass has, and the composition may really crystallise or unmix.", "cell": "Number 2 of 6. One cell's values scatter about the glass's.", "atoms_in_the_cell": {"P": 20, "Ta": 80}, "structure": {"method": "A learned potential's quench, relaxed in r²SCAN by VASP.", "cubic_cell_side_angstrom": 12.01, "positions_angstrom": {"P": [[1.27, 0.69, 10.12], [9.0, 5.51, 9.7], [7.44, 1.79, 7.64], [3.15, 5.17, 11.42], [9.0, 2.66, 0.12], [11.09, 5.67, 0.71], [5.61, 10.93, 5.45], [7.3, 8.7, 8.16], [8.67, 10.65, 5.44], [1.54, 3.42, 2.18], [2.66, 0.92, 6.15], [7.9, 11.41, 9.86], [11.57, 3.96, 6.67], [2.62, 11.76, 2.58], [11.3, 6.57, 3.97], [10.0, 9.33, 9.92], [4.31, 7.28, 4.4], [6.81, 1.33, 2.37], [4.76, 4.02, 5.74], [5.23, 8.07, 11.55]], "Ta": [[7.43, 8.2, 1.01], [2.94, 1.72, 8.58], [5.42, 8.57, 6.34], [5.69, 5.69, 11.94], [1.08, 6.55, 11.43], [10.71, 11.79, 4.65], [0.32, 1.31, 2.82], [8.57, 5.44, 0.54], [11.26, 1.17, 11.92], [1.97, 10.38, 9.27], [4.67, 8.9, 8.96], [0.38, 4.22, 4.29], [6.16, 10.31, 11.09], [9.36, 0.85, 2.16], [10.81, 8.0, 1.7], [7.07, 11.18, 7.41], [12.01, 2.41, 8.78], [1.08, 5.92, 2.13], [5.79, 0.98, 9.23], [4.67, 6.09, 9.51], [9.24, 10.44, 0.09], [7.07, 6.04, 7.76], [6.6, 3.38, 1.0], [2.31, 3.61, 6.54], [7.37, 7.32, 10.3], [8.73, 6.96, 3.33], [5.54, 3.07, 3.61], [3.27, 5.11, 4.05], [6.31, 8.69, 3.55], [3.82, 6.16, 6.85], [5.1, 3.71, 8.14], [9.15, 1.49, 9.79], [11.88, 8.75, 8.31], [7.44, 3.44, 5.84], [11.11, 8.88, 5.28], [7.63, 0.77, 4.68], [6.9, 10.98, 1.77], [0.38, 1.7, 5.77], [6.45, 5.95, 5.1], [0.47, 11.33, 7.13], [9.66, 10.22, 7.64], [4.43, 1.28, 1.14], [10.31, 7.21, 10.95], [8.99, 9.82, 3.1], [1.7, 9.07, 1.82], [4.54, 3.04, 10.88], [1.37, 10.93, 4.6], [3.76, 11.99, 10.68], [4.35, 10.2, 1.29], [6.98, 1.0, 11.75], [1.67, 7.6, 4.2], [3.72, 9.66, 3.99], [3.85, 4.1, 1.53], [2.03, 7.32, 8.97], [2.25, 4.42, 9.23], [8.17, 8.24, 5.77], [4.9, 0.17, 3.56], [10.07, 2.65, 4.64], [1.78, 2.62, 11.68], [11.45, 10.74, 2.09], [10.94, 3.47, 1.77], [7.33, 3.75, 10.26], [11.16, 11.55, 9.6], [9.56, 7.33, 8.02], [0.69, 6.39, 6.46], [2.29, 8.89, 6.64], [1.67, 11.55, 0.31], [9.3, 3.76, 7.92], [2.91, 8.87, 11.25], [10.73, 3.96, 10.8], [5.16, 1.53, 6.26], [0.06, 9.41, 11.45], [9.58, 5.5, 5.64], [3.86, 7.29, 1.71], [9.79, 0.96, 7.03], [2.83, 2.14, 3.96], [11.6, 5.5, 8.72], [3.86, 11.11, 7.31], [6.12, 5.82, 2.5], [8.3, 4.11, 3.24]]}}, "density": {"method": "The volume that VASP's r²SCAN gave after the learned potential's quench.", "known_error": "Against 31 measured amorphous metals it was 3% high on average, and its root-mean-square error in a change was 9%.", "g_per_cm3": 14.5}, "resistivity": {"method": "Calculated by the Kubo–Greenwood formula, in r²SCAN without spin, by our plane-wave PAW DFT code, at 500 eV on a shifted 3×3×3 mesh. The formula's delta function is broadened to a half-width of 0.1 eV at 1/e of its height. The conductivity is averaged over the axes. The structure is VASP's relaxed one, with no thermal motion, so the temperature enters only by the Fermi function. Spin–orbit coupling, localisation beyond the cell, and a real sample's impurities, voids and surfaces are left out.", "known_error": "It narrowly missed our bar on 93 measured amorphous metals with under 40% of Mn, Fe and Co. It was about 10% low on average, and the root-mean-square error of the logarithm was 26% (32% among films), against 53% for one constant. By a split made afterwards, the 71 that are based on transition metals give 21% against 28%, with 83% of clearly different pairs in the right order, where our bar is 85%. All ten that measure over 300 µΩ cm came out at 0.4 to 0.7 of that. Only one of the 93 held nitrogen, and none was a boride or phosphide of an early transition metal.", "cautions": ["Some of these results are doubtful; see the notes after them."], "at_300_k_microohm_cm": 188.0, "at_other_broadenings_microohm_cm": {"0.05 eV": 234.0, "0.2 eV": 177.0, "0.4 eV": 172.0}, "notes_on_the_results": {"cautions": ["In this cell, the program found no broadening at which the conductivity is level at 300 K.", "Halving or doubling the broadening changes it by over a fifth, so it isn't converged.", "Among the checked alloys that were calculated at 100 to 200 µΩ cm, one constant did as well as this method (22%), so a small difference from another such alloy may not be real."]}}, "density_of_states": {"method": "Our sums over the same levels, in r²SCAN without spin, by our plane-wave PAW DFT code, each broadened by exp(−x²/s²) with s = 0.15 eV, and counting both spins.", "known_error": "It wasn't checked against measurements. A measured Sommerfeld coefficient is larger than the bare one, by the electrons' coupling to vibrations and spins.", "at_the_fermi_level_per_ev_and_atom": 0.59}, "run_times": ["r²SCAN ground state and Kubo–Greenwood sums in our DFT code (100 atoms): 269 s on 16 vCPUs (AMD EPYC)."]}